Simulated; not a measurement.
{"formula": "Ag4CdSi2S7", "space_group": "Cc", "property": "point defect", "of": {"defect": "N on S's site", "site": ["S", "4a", 0.2416, 0.1769, 0.8528]}, "method": {"name": "HSE06 supercell at one k-point, with the atoms held where r²SCAN left them after a search in PBEsol, and corrected for its size", "program": "VASP 6.6.1, with our DFT code for the band gap and the permittivities, and pydefect 0.10.1 for the correction"}, "notes": ["Only the nearest neighbours are listed, so longer bonds may be left out.", "The remaining notes are on the crystal's structure and ground state.", "r²SCAN puts Cu's and Ag's filled d levels too high, so such a compound's gap is typically 0.6 to 1.1 eV too narrow, and can close."], "caution": "Some of these results are doubtful; see the notes after them.", "values": {"host_band_gap_eV": 2.38, "stable_charges": [0, -1], "transition_levels": [{"charges": "0/-1", "above_valence_band_eV": null, "below_conduction_band_eV": null}]}, "structure": {"cell": {"a": 17.219, "b": 6.712, "c": 10.566, "beta": 93.35}, "sites": [["Ag", "4a", 0, 0.1034, 0], ["Ag", "4a", 0.0675, 0.2875, 0.3618], ["Ag", "4a", 0.219, 0.3033, 0.077], ["Ag", "4a", 0.2705, 0.1688, 0.46], ["Cd", "4a", 0.426, 0.1659, 0.1719], ["Si", "4a", 0.1362, 0.1856, 0.7157], ["Si", "4a", 0.3457, 0.3276, 0.7883], ["S", "4a", 0.0475, 0.3237, 0.8185], ["S", "4a", 0.1088, 0.1121, 0.1717], ["S", "4a", 0.1591, 0.3472, 0.5535], ["S", "4a", 0.2416, 0.1769, 0.8528], ["S", "4a", 0.3173, 0.3661, 0.2633], ["S", "4a", 0.3861, 0.1952, 0.6218], ["S", "4a", 0.4312, 0.2795, 0.9381]], "relaxed_in": "r²SCAN", "starting_structure": "a guess, made by putting other elements into another crystal's structure, and relaxing or resizing it with learned potentials"}, "ground_state": {"method": "r²SCAN", "program": "our DFT code", "energy_above_hull_meV_per_atom": 5, "magnetic_order": "none"}, "notes_on_the_results": {"notes": ["Charges from +1 to −1 were calculated, in a supercell of 84 atoms whose images lie 10.6 Å apart. There, at one mean-value k-point, away from Γ, VASP relaxed ten defect structures with PBEsol, and then, with r²SCAN, the best at each charge that the defect held. A relaxation stops, often at its first step in the second functional, once it is predicted to gain under 4 meV more in the first or 8 meV in the second, and that gain is counted. One that runs out of steps may have up to 50 meV left. The size correction (after Kumagai and Oba) uses a static permittivity of 9.4 to 9.5 by axis. Of three sites it is on the one that is lowest at a charge of −1, by 0.89 and 0.90 eV in PBEsol. Its other charges were started only there, and on another site its levels may differ. Of the seven sites that S has, only three were calculated.", "VASP then ran HSE06 on three of the defect's structures and on the perfect cell, with the atoms held. Those are the states that were stable in r²SCAN or might become so, and the hybrid hasn't tested any other charge. The valence-band top is the perfect cell's highest level, moved by r²SCAN's step from its k-point to the true top, and the gap of 2.4 eV is HSE06's by our DFT code.", "A carrier that is widely spread in r²SCAN isn't shown to be localised in the hybrid. In so small a cell its exchange with itself and the size correction then make its level too deep, so that isn't settled. In our tests such acceptors came out 0.15 to 0.35 eV deeper than measured.", "As the Fermi level rises through the gap, the defect's charge goes from 0 to −1. (0/−1) isn't settled, and came out 0.18 eV above the valence-band top and 2.20 eV below the conduction-band bottom. No positive state was found to be stable in the gap (though the crossing (+1/0) lies only 0.24 eV inside the valence band).", "Counting from the valence-band top, the study from r²SCAN's energies, in the same gap, has (0/−1) not settled.", "At a charge of −1, it has 2 Si at 1.72 Å and 2 Ag at 2.37 Å, where S had 2 Si at 2.20 to 2.26 Å and 2 Ag at 2.57 to 2.62 Å, and lies 0.3 Å off the site. At a charge of 0, with one unpaired electron and 39% of the atoms' spin on two S and two Ag, it has 2 Si at 1.72 Å and 2 Ag at 2.37 Å, where S had 2 Si at 2.20 to 2.26 Å and 2 Ag at 2.57 to 2.62 Å, and lies 0.3 Å off the site.", "At a charge of 0 the structure wasn't relaxed in the hybrid, and may spread the hole too far in so polar a crystal, so its level may be deeper."], "on_the_method": {"known_error": "Only two deep acceptors' levels were checked, which were 0.06 and 0.13 eV deeper than measured."}}, "run_times": {"this_property": ["Our DFT code, r²SCAN single point (28 atoms, 24 k-points): 44 s on 4 vCPUs (AMD EPYC).", "Our DFT code, HSE06 single point with band energies (28 atoms, 30 k-points, bands at 2 k-points): 7.4 min on 32 vCPUs (AMD EPYC).", "Our DFT code, r²SCAN single point with band energies (28 atoms, 36 k-points, bands at 4 k-points): 16 s on 16 vCPUs (AMD EPYC).", "Our DFT code, r²SCAN DFPT Γ-point phonons, permittivity and Born charges with their ground state (28 atoms, 24 k-points, further k-points of its own for the field's response): 5.5 min on 16 vCPUs (AMD EPYC).", "pydefect, finite-size charge corrections, 18 runs: 2 to 3 s each on 4 vCPUs, summing to 42 s.", "Its runs, timed or not, include those on the perfect crystal, and the semilocal search for the defect's structures."]}}